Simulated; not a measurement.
{"formula": "Rh2SbAs", "space_group": "P2_1/m", "property": "Mössbauer parameters", "of": {"nucleus": "121Sb"}, "method": {"name": "r²SCAN", "program": "dft", "known_error": "In our tests its isomer shifts missed 16 measured ones by 0.5 mm/s on average, and its quadrupole couplings missed 83 measured ones of various elements, three of them Sb's, by 10% in the median."}, "notes": ["The parameters are for atoms at rest. Velocities are for the γ ray of 37.13 keV. The coupling is eQVzz, for the ground level's tabulated quadrupole moment Q of −543 mb (Stone, IAEA, INDC(NDS)-0833, 2021).", "The isomer shift is against InSb, from the density at the nucleus by a straight line that is fitted to the measured shifts of 16 sites. In our tests that line put InSb itself at +0.47 mm/s, and not at zero. How well it ranks similar crystals hasn't been tested.", "Spin–orbit coupling is left out, which can move the gradients at and beside Sb. In our tests it moved some heavy elements' by next to nothing, and Bi's in Bi₂Se₃ by over half."], "values": {"sites": {"Sb": {"isomer_shift_mm_per_s": 1.01, "quadrupole_coupling_mm_per_s": -6.04, "Vzz_1e21_V_per_m2": 13.8, "asymmetry": 0.8, "Vzz_axis": "at 85° to its shortest bond (to Rh)"}}}, "structure": {"cell": {"a": 5.825, "b": 3.763, "c": 6.265, "beta": 90.5}, "sites": [["Rh", "2e", 0.0024, 0.25, 0.2141], ["Rh", "2e", 0.4937, 0.25, 0.3173], ["Sb", "2e", 0.2997, 0.25, 0.9077], ["As", "2e", 0.8004, 0.25, 0.5835]], "relaxed_in": "r²SCAN", "starting_structure": "a calculated one from the Open Quantum Materials Database"}, "ground_state": {"method": "r²SCAN", "program": "dft", "energy_above_hull_meV_per_atom": 37, "magnetic_order": "none"}, "notes_on_the_results": {"notes": ["By Löwdin's projections, Sb's valence shell holds 1.58 s and 3.22 p electrons, of which the p orbital along the axis of Vzz holds 1.01 electrons, and the two across it 1.10 each on average. These counts move charge from anions to cations, so they compare only between sites with like neighbours, and to about 0.03 electron. In our tests an imbalance of under 0.2 electron followed the gradient poorly. In a few test crystals an s electron was worth about −19 mm/s of shift, and a p electron +1.", "The remaining notes are on the crystal's structure and ground state.", "Another structure of this formula, one from Alexandria in space group P2_1/c, lies 5 meV per atom below the crystal."]}, "run_times": {"this_property": ["r²SCAN single point with electric field gradients, 2 runs (8 atoms): 19 s (1,320 k-points) and 34 s (2,772 k-points) on 16 vCPUs (AMD EPYC).", "r²SCAN single point (8 atoms, 648 k-points): 17 s on 16 vCPUs (AMD EPYC).", "Together these used 19 vCPU-minutes."]}}